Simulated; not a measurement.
{"formula": "BaLaCuS3", "space_group": "Pnma", "property": "orbital make-up of the electronic states", "method": {"name": "r²SCAN+rVV10, with Löwdin's projections of the states", "program": "our DFT code", "known_error": "In our tests on 61 crystals, our DFT code and VASP agreed within 0.05 eV on a centre and 1 point on a share nine times in ten, but another choice of orbitals often changes a share by 10 to 60% of itself, and typically moves a centre by 0.1 eV, or by 0.3 for an early metal's d and 0.7 for a metal's p."}, "notes": ["Our DFT code projects the states on free atoms' orbitals, made orthogonal by Löwdin's method, and our own script averages over energy, so counts and shares are approximate.", "A shell's centre is the mean energy of the middle 80% of its filled states, over all its element's atoms, and its marks are the means around their 10% and 90% points. Its count includes its share of the bonds, so a formally empty shell has one too.", "Energies are from the valence-band top, and states are counted down to −12 eV, or −17 for Ba 5p, La 5d and S 3p. A shell may have gaps between its marks, so its centre is a mean and needn't be a level. Weight in a distant band can pull a mark far out, and the centre too.", "The shares of the highest filled and the lowest empty state are means over any states that are degenerate with them. Those within 0.3 eV can differ, since a flatter band nearby can outweigh that state.", "The rest of the states lies in shells that aren't named, such as most elements' outer s, or in no orbital, as between the atoms. Most metals' empty p shells aren't projected on, so their neighbours' counts and shares take in part of that weight.", "The empty d shell of Ba is projected on for the shares, and not for the counts.", "The d shells of Ba and La are wide enough to take in part of the neighbours' states, so their weight in the filled states can be too high.", "The f shell of La is empty in the free atom, so its count is mixed in from other states, and its weight in the filled states depends much on the projection.", "r²SCAN puts the empty f levels of La too low, so their share of the lowest empty states can be too high.", "These states are calculated without spin–orbit coupling, which would split Ba 5p.", "The remaining notes are on the crystal's structure and ground state.", "A crystal with this formula and space group has been made, but this one began from another, predicted structure, and needn't have the same arrangement of atoms.", "r²SCAN+rVV10 puts Cu's and Ag's filled d levels too high, so such a compound's gap is typically 0.6 to 1.1 eV too narrow, and can close."], "caution": "The crystal's structure or ground state is in some doubt; see the notes after the results.", "values": {"filled_shells": {"Ba 5p": {"electrons_per_atom": 6.0, "centre_eV": -12.97, "lower_mark_eV": -13.7, "upper_mark_eV": -11.8}, "La 5d": {"electrons_per_atom": 1.9, "centre_eV": null, "lower_mark_eV": null, "upper_mark_eV": -1.4}, "La 4f": {"electrons_per_atom": 0.2, "centre_eV": -1.88, "lower_mark_eV": -4.2, "upper_mark_eV": -0.6}, "Cu 3d": {"electrons_per_atom": 9.7, "centre_eV": -1.79, "lower_mark_eV": -3.5, "upper_mark_eV": -0.6}, "S 3p": {"electrons_per_atom": 5.0, "centre_eV": -2.73, "lower_mark_eV": -4.2, "upper_mark_eV": -1.0}}, "shares_within_0.3_eV_of_the_valence_band_top_percent": {"Cu 3d": 49, "S 3p": 41, "La 5d": 3, "Ba 5d": 3, "La 4f": 1, "the rest": 3}, "shares_within_0.3_eV_of_the_conduction_band_bottom_percent": {"La 5d": 51, "Ba 5d": 30, "S 3p": 8, "Cu 3d": 3, "La 4f": 3, "the rest": 5}, "shares_of_the_highest_filled_state_percent": {"Cu 3d": 49, "S 3p": 45, "La 5d": 2, "Ba 5d": 2, "La 4f": 1, "the rest": 1}, "shares_of_the_lowest_empty_state_percent": {"La 5d": 49, "Ba 5d": 32, "S 3p": 7, "Cu 3d": 5, "La 4f": 1, "the rest": 5}}, "structure": {"cell": {"a": 13.827, "b": 4.116, "c": 10.95}, "sites": [["Ba", "4c", 0.2212, 0.25, 0.0281], ["La", "4c", 0.0152, 0.25, 0.3287], ["Cu", "4c", 0.4888, 0.25, 0.5909], ["S", "4c", 0.108, 0.25, 0.5652], ["S", "4c", 0.362, 0.25, 0.7331], ["S", "4c", 0.4162, 0.25, 0.3963]], "relaxed_in": "r²SCAN+rVV10", "starting_structure": "a calculated one from the Open Quantum Materials Database"}, "ground_state": {"method": "r²SCAN+rVV10", "program": "our DFT code", "energy_above_hull_meV_per_atom": 75, "magnetic_order": "none"}, "notes_on_the_results": {"notes": ["Part of La 5d lies far down, among the s bands, which pull its lower mark down to −12.3 eV, and can pull its centre too, which comes out at −3.94 eV, so neither is given as a value.", "The highest energy at which Ba 5p holds most of the states is −12.67 eV, with no empty range between that and the next filled states.", "The remaining notes are on the crystal's structure and ground state.", "The crystal lies 75 meV per atom above another structure of this formula, one from the Materials Project in space group Pnma too but with its atoms arranged differently."]}, "run_times": {"this_property": ["Our DFT code, r²SCAN+rVV10 single point with density of states, 2 runs (24 atoms, 54 k-points, 280-point k-mesh for the density of states): 84 s to 1.9 min each on 16 vCPUs (Intel Xeon).", "Of these, the runs added for the analysis of the shells (methods run: r²SCAN+rVV10) used 30 vCPU-minutes.", "Of these, the runs added for the analysis of the band edges (methods run: r²SCAN+rVV10) used 22 vCPU-minutes.", "A calculation may also rest on runs that weren't added for it."]}}